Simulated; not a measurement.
{"formula": "Y2MnCoSi2C", "space_group": "Cm", "property": "magnetic ground state among collinear orders", "method": {"name": "r²SCAN", "program": "dft", "known_error": "On metals of V to Ni other than oxides and halides in our tests, it told rightly whether a magnet has a net moment or is an antiferromagnet in 82 of 96, made strong magnets' net moments 14% too large on average, and gave moments to 13 of 22 that have no magnetic order. Its competing phases and elements may have used any of our builds. Put on one zero, their energies agreed within 0.13 meV per atom in nine of ten, but about one magnetic run in fifty ended in another state."}, "notes": ["The moments are spins alone, and a site's is that within a sphere whose radius is about 0.4 of its atom's shortest bond.", "A label such as Si1 counts that element's sites, in the structure's order.", "r²SCAN puts the magnetic metals Cr, Fe and Co too low in energy beside many of their compounds, so one that has been made can seem unstable, most of all where that element is among its competing phases.", "Plain r²SCAN's moments in the antiferromagnetic metals that we tested were about right where the measured ones are large, but 1 to 2 μB too high where those are about 2 μB or less. Plain r²SCAN also gives moments, small or large, to many metals that have no magnetic order."], "caution": "Some of these results are doubtful; see the notes after them.", "values": {"magnetic_order": "antiferromagnetic", "kind_of_order_is_decided_in_this_method": true, "net_moment_μB_per_formula_unit": 0.0, "site_moments_μB": {"Mn": [1.94, -1.94], "Co": [0.58, -0.58], "Si1": [0.03, -0.03], "Si2": [0.04, -0.04], "C": [0.12, -0.12]}, "list_of_orders": [{"order": "the ground state's order (spins opposed in none of the Co–Mn pairs at 2.84 Å, all at 3.61 Å, none at 5.19 Å and none at 6.30 Å)", "energy_meV_per_magnetic_atom": -2.1}, {"order": "parallel spins on Mn with Co opposed", "energy_meV_per_magnetic_atom": 0}, {"order": "spins opposed in all of the Co–Mn pairs at 2.84 Å, all at 3.61 Å, none at 5.19 Å and none at 6.30 Å", "energy_meV_per_magnetic_atom": 5.9}, {"order": "spins opposed in none of the Co–Mn pairs at 2.84 Å, all at 3.61 Å, all at 5.19 Å and all at 6.30 Å", "energy_meV_per_magnetic_atom": 8.2}]}, "structure": {"cell": {"a": 10.651, "b": 3.894, "c": 6.822, "beta": 129.11}, "sites": [["Y", "2a", 0, 0, 0], ["Y", "2a", 0.1281, 0, 0.5897], ["Mn", "2a", 0.3651, 0, 0.2028], ["Co", "2a", 0.7659, 0, 0.3865], ["Si", "2a", 0.4076, 0, 0.5892], ["Si", "2a", 0.7091, 0, -0.0087], ["C", "2a", 0.5658, 0, 0.2949]], "relaxed_in": "r²SCAN", "starting_structure": "a calculated one from the Open Quantum Materials Database"}, "ground_state": {"method": "r²SCAN", "program": "dft", "energy_above_hull_meV_per_atom": 5}, "notes_on_the_results": {"notes": ["By their coarse meshes of k-points, the list's energies can be several meV off.", "Spins are parallel out to 2.85 Å, and opposed in all of the Co–Mn pairs at 3.61 Å and in none of the Co–Co pairs at 3.89 Å.", "This is the lowest state found from 19 collinear starts. The list's distances and energies, per Mn or Co atom, are from rougher runs with fewer k-points, on the structure relaxed from parallel spins. With the two compared states relaxed and with the full k-points, this state lies 5.7 meV per Mn or Co atom below the state whose large Mn spins are parallel. The list leaves out further states, from +17.5 up."]}}